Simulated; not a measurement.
{"step": "Ti(N(CH3)2)2Cl* + AlH(CH3)2Cl* → Ti(N(CH3)2)2(CH3)Cl* + AlH(CH3)Cl*", "face": "γ-TiAl(110)", "about": "Part of a network of reactions for the thermal atomic layer deposition of TiAl on itself. The slab was cut from the crystal at rev-vdW-DF2's lattice (a = 2.808, c = 4.064 Å), and is 8.4 Å thick, with its lowest 57% of atoms held and Al outermost. Its indices are those of the usual four-atom cell, whose a is √2 times that one. In rev-vdW-DF2 it had the lowest surface energy, by only 1 to 3%, of 8 endings of 5 low-index faces that aren't polar, each in its smallest cell, at chemical potentials midway between those of the film's equilibria with its two neighbouring solids. In rev-vdW-DF2's tests of this slab with Cl, CO and an adatom, a finer k-mesh than the energies' moved an energy of adsorption by up to 0.02 eV (1.3%), a wider cell (where the site was the same) by 0.02 eV (1.4%), and more held layers by 0.09 eV (6.0%), where the percentages are of those energies' mean size. The film is taken to be this form of the crystal, though it may grow in another, or be amorphous. The clean slab has no moment in rev-vdW-DF2, but r²SCAN+rVV10 has a magnetic state that is 5 meV an atom lower, which isn't used.", "method": "Plane-wave PAW DFT in our DFT code. rev-vdW-DF2 made the structures and vibrations, from starts that learned potentials proposed, and r²SCAN+rVV10, optB88-vdW and RPBE are single points on those structures. optB88-vdW is close kin to rev-vdW-DF2, so their agreement shows little, and RPBE has no dispersion, so it binds large fragments too weakly. A star marks what is adsorbed. Each fragment is alone in its cell on a clean face, where a film that grows is crowded and rough. Energies are electronic, with no zero-point energy unless they say so. The slab is Al64Ti48, with its lowest 64 atoms held, in a cell of 1.83 nm² by 27.5 Å, with a dipole correction. Its k-mesh is 2×2 shifted for structures and 2×2 shifted for energies, which are extrapolated from a Gaussian smearing of 0.2 eV. Each energy had a search for lower electronic states. rev-vdW-DF2's also tested for a magnet, and the other methods have spin only where it found one. Wavenumbers are with the slab held still, so by the reduced mass the stretch of a bond to one of its atoms is too low, by up to about half where that atom is much the lighter. Reactants and products are each at their lowest found, and apart, from runs that aren't among those timed here. Atoms count as bonded within 1.22 times the sum of their covalent radii plus 0.1 Å, and hollows of different stacking aren't told apart.", "search": "The learned potential PET-MAD began 36 scans and 80 guesses with the bonds half made, and refined the lowest, which it also tried at 24 other places. Another learned potential climbed from 32 copies of the lowest tops. DFT tried 1 of the lowest paths, and a lower one may exist. Moves between sites and conformers are taken to be faster than the step. One calculator jumped between all these structures, which is the likely cause of any warning on its trajectory's energy.", "known_errors": ["Against 15 barriers of small molecules on Ru, Rh, Ir and NiAl, derived from measurements (three are those of functionals that match molecular beams, one of them RPBE), the mean absolute error was 0.41 eV (46% of the mean size) in rev-vdW-DF2, 0.50 (55%) in r²SCAN+rVV10, 0.35 (39%) in optB88-vdW and 0.16 (18%) in RPBE. On average rev-vdW-DF2 put the 7 from the gas 0.56 eV (77%) too low, the 5 splittings on the surface 0.29 eV (31%) too low and the 3 recombinations 0.28 eV (22%) too high. In rev-vdW-DF2, 29 differences between them of over 0.2 eV (0.87 on average) were 58% off, and 86% had the right sign. So rev-vdW-DF2 missed our pass mark (0.2 eV and 25%, with differences under 50% off and 85% right in sign). RPBE met it. Trends between faces are barely tested. No measured case had a halogen, a precursor or a large ligand, or was on Mo or a silicide.", "In all 26 whole reactions that were checked against tabulated enthalpies (of metal halides, carbonyls and RuO₄), all four methods put the way from the gaseous precursor to the film too far uphill, by a mean 1.6 to 1.9 eV a molecule (47% to 57% of the mean size). Their spread doesn't show this error, and how it's shared among the steps is unknown.", "A random 162 steps were searched again on PET-MAD alone, about three times as hard and from another seed. In rev-vdW-DF2 its top was over 0.1 eV lower (about 14% of a typical barrier) in 24, and that much higher in 11. Only 10 of the lower ones were converged saddles that lead to the products, and those were at most 0.5 eV lower.", "As a test of the program alone, VASP made r²SCAN+rVV10 single points on the same structures for 1099 steps of smaller fragments without spin. Its barriers differed from our DFT code's by a mean 0.004 eV (0.6% of their mean size), and by at most 0.03."], "outcome": "The top is a saddle that was converged on DFT's forces, with a negative curvature along its mode. DFT relaxations from its two sides gave the structures before and after it. Those could stop at 0.05 eV/Å, so either may be a shelf and no true minimum.", "reaction_energy_eV": {"rev-vdW-DF2": 0.0, "r²SCAN+rVV10": 0.07, "optB88-vdW": -0.06, "RPBE": 0.1, "range": "0.16 eV, of values near zero (0.13 eV without RPBE)", "signs": "differ"}, "in_rev-vdW-DF2": {"apart": {"Ti(N(CH3)2)2Cl*": "Ti to 4 Al and 1 Ti; N to 1 Al (×2)", "AlH(CH3)2Cl*": "Al to 4 Al and 1 Ti; C to 1 Al (×2); H to 2 Ti", "AlH(CH3)Cl*": "Al to 4 Al and 1 Ti; Cl to 1 Al; H to 1 Al", "Ti(N(CH3)2)2(CH3)Cl*": "Ti to 4 Al and 1 Ti; C to 1 Al; N to 1 Al (×2); Cl to 1 Al"}, "along_the_path": {"before": {"eV_against_the_top_on_the_structures_mesh": -0.92, "parting_Al21–C26_Å": 1.99, "forming_Ti1–C26_Å": 3.33, "bonded": "Ti to 4 Al and 1 Ti; N to 1 Al (×2); Cl to 1 Al; H to 1 Al"}, "top": {"eV_against_the_top_on_the_structures_mesh": 0.0, "parting_Al21–C26_Å": 2.85, "forming_Ti1–C26_Å": 2.23, "bonded": "Ti to 4 Al and 1 Ti; N to 1 Al (×2); Cl to 1 Al; Al to 2 Al; H to 1 Al"}, "after": {"eV_against_the_top_on_the_structures_mesh": -0.8, "parting_Al21–C26_Å": 5.49, "forming_Ti1–C26_Å": 2.13, "bonded": "Ti to 4 Al and 1 Ti; N to 1 Al (×2); Cl to 1 Al (×2); Al to 4 Al and 1 Ti; H to 1 Al"}}, "at_the_top": {"bonds_to_the_slab_Å": {"Ti1–Al(s)": [2.9, 2.99, 3.03, 3.16], "Ti1–Ti(s)": [3.1], "N6–Al(s)": [1.98], "N15–Al(s)": [1.96], "Cl20–Al(s)": [2.33], "Al21–Al(s)": [3.04, 3.13], "H31–Al(s)": [1.85]}, "own_bonds_Å": {"Ti1–N6": 2.24, "C2–N6": 1.48, "N6–C7": 1.48, "Ti1–N15": 2.23, "C11–N15": 1.48, "N15–C16": 1.48, "Ti1–Cl20": 2.52, "Ti1–Al21": 3.24, "Al21–C22": 1.96, "Ti1–C26": 2.23, "Al21–Cl30": 2.14, "Ti1–H31": 1.92, "Al21–H31": 1.69}, "bader_charge_e": -1.51, "bader_charges_e": {"Ti1": 1.55, "C2": 0.29, "N6": -1.35, "C7": 0.3, "C11": 0.29, "N15": -1.35, "C16": 0.3, "Cl20": -0.79, "Al21": 2.12, "C22": -0.71, "C26": -0.42, "Cl30": -0.82}, "work_function_eV": {"clean": 4.27, "with_it": 4.22}, "d_band_centre_of_the_bonded_atoms_when_clean_eV": 1.13, "largest_move_of_a_slab_atom_Å": 0.25, "structure_Å": "Ti1 0.00 0.00 1.87; C2 -1.18 2.72 2.85; H3 -2.06 2.47 2.25; H4 -1.14 3.83 2.93; H5 -1.31 2.31 3.87; N6 0.05 2.22 2.21; C7 1.18 2.85 2.93; H8 2.13 2.70 2.39; H9 1.29 2.44 3.95; H10 1.01 3.94 3.00; C11 -2.24 -2.17 2.65; H12 -3.30 -2.47 2.55; H13 -1.97 -2.24 3.71; H14 -1.64 -2.89 2.08; N15 -2.07 -0.79 2.14; C16 -3.01 0.04 2.91; H17 -4.00 -0.45 2.95; H18 -3.16 1.02 2.44; H19 -2.66 0.19 3.95; Cl20 2.48 0.13 2.29; Al21 1.42 -2.78 2.72; C22 3.27 -2.80 3.37; H23 3.99 -2.41 2.64; H24 3.35 -2.22 4.30; H25 3.52 -3.85 3.59; C26 0.21 -0.56 4.03; H27 0.27 0.49 4.36; H28 1.09 -1.03 4.49; H29 -0.68 -1.01 4.48; Cl30 0.22 -4.31 3.63; H31 0.36 -1.88 1.77; Ti(s) 0.11 0.08 -1.23; Al(s) 0.14 2.51 0.25; Al(s) 0.11 -2.38 0.00; Al(s) 2.45 0.85 0.08; Al(s) -2.24 -0.75 0.19; Al(s) 2.36 -4.05 0.01"}}, "notes": ["Whatever has over nine atoms other than H is in a wider cell than the rest. Each energy is taken against its own cell's clean slab."], "notes_on_the_results": {"doubts": ["AlH(CH3)2Cl* is 0.19 eV higher in rev-vdW-DF2 in the lowest pose found with no bond past the usual limit."]}, "run_times": ["a search for a fragment's poses with the learned potential PET-MAD (132 atoms): 841 s on 16 vCPUs (AMD EPYC).", "a search for a step's saddles with the learned potential PET-MAD (143 atoms): 5,301 s on 16 vCPUs (AMD EPYC).", "rev-vdW-DF2 search for a saddle and its ends in our DFT code, with the learned potential PET-MAD choosing the steps, 3 runs (143 atoms): 1,258 to 7,899 s each on 16 vCPUs (AMD EPYC).", "rev-vdW-DF2 relaxation of a slab in our DFT code (112 atoms): 58 s on 16 vCPUs (AMD EPYC).", "rev-vdW-DF2 single point on a slab in our DFT code, with a search for lower electronic states, 3 runs (112 to 143 atoms): 32 to 668 s each on 16 vCPUs (AMD EPYC).", "r²SCAN+rVV10 single point on a slab in our DFT code, with a search for lower electronic states, 2 runs (112 to 143 atoms): 96 to 512 s each on 16 vCPUs (AMD EPYC, Intel Xeon).", "optB88-vdW single point on a slab in our DFT code, with a search for lower electronic states, 2 runs (112 to 143 atoms): 53 to 94 s each on 16 vCPUs (AMD EPYC).", "RPBE single point on a slab in our DFT code, with a search for lower electronic states, 2 runs (112 to 143 atoms): 35 to 45 s each on 16 vCPUs (AMD EPYC).", "searches for saddles and their ends with a learned potential, and not DFT (143 atoms): 23 s on one shared H100.", "rev-vdW-DF2 relaxation of a held top in our DFT code, with the learned potential PET-MAD choosing the steps (143 atoms): 208 s on 16 vCPUs (Intel Xeon).", "rev-vdW-DF2 force constants of an adsorbate by finite differences in our DFT code, 6 runs (143 atoms): 975 to 2,057 s each on 16 vCPUs (AMD EPYC, Intel Xeon)."]}